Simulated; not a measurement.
{"formula": "SrFe4Si6", "space_group": "I-42m", "property": "electric field gradients and quadrupole couplings", "method": {"name": "r²SCAN", "program": "dft", "known_error": "These runs use the DFT code's usual PAW data, as the ground state did."}, "notes": ["The gradients are for atoms at rest. Vzz is the tensor's principal value of largest size. A coupling is the size of eQVzz/h, for the isotope's tabulated quadrupole moment Q (Stone, IAEA, INDC(NDS)-0833, 2021). A site's number counts its element's sites in the structure's order.", "The remaining notes are on the crystal's structure and ground state.", "r²SCAN puts the magnetic metals Cr, Fe and Co too low in energy beside many of their compounds, so one that has been made can seem unstable, most of all where that element is among its competing phases.", "r²SCAN can give a metal moments that are too large, or that the real one lacks, and can choose the wrong order."], "caution": "Some of these results are doubtful; see the notes after them.", "structure": {"cell": {"a": 6.142, "c": 8.439}, "sites": [["Sr", "2a", 0, 0, 0], ["Fe", "8i", 0.1569, 0.1569, 0.4094], ["Si", "4c", 0, 0.5, 0], ["Si", "8i", 0.1877, 0.1877, 0.6991]], "relaxed_in": "r²SCAN", "starting_structure": "a guess, made by putting other elements into a known structure and scaling its cell"}, "values": {"sites": {"Sr": {"Vzz_1e21_V_per_m2": 7.6, "asymmetry": 0.12, "Vzz_axis": "along c", "isotope": "87Sr", "quadrupole_coupling_size_MHz": 56.0, "highest_NQR_line_MHz": 9.33}, "Fe": {"Vzz_1e21_V_per_m2": -5.72, "asymmetry": 0.46}, "Si1": {"Vzz_1e21_V_per_m2": 4.69, "asymmetry": 0.63}, "Si2": {"Vzz_1e21_V_per_m2": -7.81, "asymmetry": 0.22}}}, "ground_state": {"method": "r²SCAN", "program": "dft", "energy_above_hull_meV_per_atom": 224, "magnetic_order": "antiferromagnetic"}, "notes_on_the_results": {"notes": ["At Fe, Si1 and Si2, a coarser mesh of k-points may change the gradient by up to a quarter, or by 0.04 × 10²¹ V/m² where it is small.", "The gradients are those of the magnetic state, whose order, uneven filling of the orbitals or slight distortion can give a site a gradient or an asymmetry that the structure's symmetry forbids. Where it makes a site's atoms differ, the largest is given. Vzz runs from +3.41 to +4.69 at Si1. An NQR line leaves out the hyperfine field of that order, which would split it.", "The remaining notes are on the crystal's structure and ground state.", "In its magnetic order, a distortion strains the crystal by up to 0.6% and shifts atoms by up to 0.10 Å, which is averaged out in the structure that is given."]}, "run_times": {"this_property": ["r²SCAN single point with electric field gradients (22 atoms, 576 k-points, spin-polarised): 2.1 min on 16 vCPUs (Intel Xeon).", "r²SCAN single point with electric field gradients on a coarser k-mesh as a check (22 atoms, 280 k-points, spin-polarised): 2.1 min on 16 vCPUs (Intel Xeon).", "Together these used 66 vCPU-minutes."]}}